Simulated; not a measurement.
{"formula": "YOF", "space_group": "P2_1/c", "property": "point defect", "of": {"defect": "Mg on Y's site"}, "method": {"name": "HSE06 supercell at one k-point, with the atoms held where r²SCAN left them after a search in PBEsol, and corrected for its size", "program": "VASP 6.6.1, with our DFT code for the band gap and the permittivities, and pydefect 0.10.1 for the correction", "known_error": "Only two deep acceptors' levels were checked, which were 0.06 and 0.13 eV deeper than measured."}, "notes": ["Charges from +1 to −1 were calculated, in a supercell of 72 atoms whose images lie 10.2 Å apart. There, at one mean-value k-point, away from Γ, VASP relaxed eight defect structures with PBEsol, and then, with r²SCAN, the best at each charge that the defect held. A relaxation stops, often at its first step in the second functional, once it is predicted to gain under 4 meV more in the first or 8 meV in the second, and that gain is counted. One that runs out of steps may have up to 50 meV left. The size correction (after Kumagai and Oba) uses a static permittivity of 7.5 to 11.3 by axis.", "Only the nearest neighbours are listed, so longer bonds may be left out.", "The remaining notes are on the crystal's structure and ground state.", "The gap in r²SCAN is typically 20 to 30% too narrow, by our tests."], "caution": "Some of these results are doubtful; see the notes after them.", "structure": {"cell": {"a": 5.607, "b": 5.502, "c": 5.596, "beta": 99.7}, "sites": [["Y", "4e", 0.1953, 0.0245, 0.2863], ["O", "4e", 0.036, 0.7478, 0.51], ["F", "4e", 0.4468, 0.1868, 0.6422]], "relaxed_in": "r²SCAN", "starting_structure": "a calculated one from the Alexandria database"}, "values": {"host_band_gap_eV": 6.66, "stable_charges": [0, -1], "transition_levels": [{"charges": "0/-1", "above_valence_band_eV": 0.99, "below_conduction_band_eV": 5.67}]}, "ground_state": {"method": "r²SCAN", "program": "our DFT code", "energy_above_hull_meV_per_atom": 6, "magnetic_order": "none"}, "notes_on_the_results": {"notes": ["VASP then ran HSE06 on two of the defect's structures and on the perfect cell, with the atoms held. Those are the states that were stable in r²SCAN or might become so, and the hybrid hasn't tested any other charge. The valence-band top is the perfect cell's highest level, moved by r²SCAN's step from its k-point to the true top, and the gap of 6.7 eV is HSE06's by our DFT code.", "As the Fermi level rises through the gap, the defect's charge goes from 0 to −1. (0/−1) lies 0.99 eV above the valence-band top and 5.67 eV below the conduction-band bottom. No positive state was found to be stable in the gap.", "Counting from the valence-band top, the study from r²SCAN's energies, in the same gap, has (0/−1) at 1.21 eV.", "At a charge of −1, it has 4 O at 2.09 to 2.28 Å and 2 F at 2.26 to 2.54 Å, where Y had 4 O at 2.23 to 2.28 Å and 3 F at 2.30 to 2.41 Å (of which 1 F is now 2.62 Å away). At a charge of 0, with one unpaired electron and 59% of the atoms' spin on one O, it has 4 O at 2.06 to 2.47 Å and 3 F at 2.08 to 2.46 Å, where Y had 4 O at 2.23 to 2.28 Å and 3 F at 2.30 to 2.41 Å.", "HSE06 often makes so wide a gap too narrow, by a few tenths of an eV or, in the widest, by over 2 eV, so levels may lie further from one edge or both than is given, and one just inside the true gap may be missed.", "The remaining notes are on the crystal's structure and ground state.", "The crystal lies 6 meV per atom above another structure of this formula, a measured one (COD 2106385) in space group R-3m."]}, "run_times": {"this_property": ["Our DFT code, r²SCAN single point (12 atoms, 60 k-points): 8 s on 4 vCPUs (AMD EPYC).", "Our DFT code, HSE06 single point with band energies (12 atoms, 36 k-points, bands at 5 k-points): 42 s on 16 vCPUs (AMD EPYC).", "Our DFT code, r²SCAN single point with band energies (12 atoms, 126 k-points, bands at 4 k-points): 10 s on 4 vCPUs (AMD EPYC).", "Our DFT code, r²SCAN DFPT Γ-point phonons, permittivity and Born charges with their ground state (12 atoms, 60 k-points, further k-points of its own for the field's response): 19 s on 16 vCPUs (AMD EPYC).", "pydefect, finite-size charge corrections, 9 runs: 2 to 3 s each on 4 vCPUs, summing to 23 s.", "Its runs, timed or not, include those on the perfect crystal, and the semilocal search for the defect's structures."]}}